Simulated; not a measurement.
{"formula": "Rb2Ag2GeS4", "space_group": "C2/c", "property": "orbital make-up of the electronic states", "method": {"name": "r²SCAN+rVV10, with Löwdin's projections of the states", "program": "our DFT code", "known_error": "In our tests on 61 crystals, our DFT code and VASP agreed within 0.05 eV on a centre and 1 point on a share nine times in ten, but another choice of orbitals often changes a share by 10 to 60% of itself, and typically moves a centre by 0.1 eV, or by 0.3 for an early metal's d and 0.7 for a metal's p."}, "notes": ["Our DFT code projects the states on free atoms' orbitals, made orthogonal by Löwdin's method, and our own script averages over energy, so counts and shares are approximate.", "A shell's centre is the mean energy of the middle 80% of its filled states, over all its element's atoms, and its marks are the means around their 10% and 90% points. Its count includes its share of the bonds, so a formally empty shell has one too.", "Energies are from the valence-band top, and states are counted down to −12 eV, or −17 for Rb 4p, Ge 4s, Ge 4p and S 3p. A shell may have gaps between its marks, so its centre is a mean and needn't be a level. Weight in a distant band can pull a mark far out, and the centre too.", "The shares of the highest filled and the lowest empty state are means over any states that are degenerate with them. Those within 0.3 eV can differ, since a flatter band nearby can outweigh that state.", "The rest of the states lies in shells that aren't named, such as most elements' outer s, or in no orbital, as between the atoms. At the lowest empty state it is so large that the named shells are a poor description. Most metals' empty p shells aren't projected on, so their neighbours' counts and shares take in part of that weight.", "These states are calculated without spin–orbit coupling, which would split Rb 4p.", "The remaining notes are on the crystal's structure and ground state.", "r²SCAN+rVV10 puts Cu's and Ag's filled d levels too high, so such a compound's gap is typically 0.6 to 1.1 eV too narrow, and can close."], "values": {"filled_shells": {"Rb 4p": {"electrons_per_atom": 6.0, "centre_eV": -10.58, "lower_mark_eV": -10.8, "upper_mark_eV": -10.4}, "Ag 4d": {"electrons_per_atom": 9.8, "centre_eV": -3.12, "lower_mark_eV": -4.3, "upper_mark_eV": -1.5}, "Ge 4s": {"electrons_per_atom": 1.2, "centre_eV": -10.01, "lower_mark_eV": -14.0, "upper_mark_eV": -6.5}, "Ge 4p": {"electrons_per_atom": 2.2, "centre_eV": null, "lower_mark_eV": null, "upper_mark_eV": -2.5}, "S 3p": {"electrons_per_atom": 4.9, "centre_eV": -2.33, "lower_mark_eV": -5.1, "upper_mark_eV": -0.6}}, "shares_within_0.3_eV_of_the_valence_band_top_percent": {"S 3p": 65, "Ag 4d": 27, "Ge 4p": 1, "the rest": 7}, "shares_within_0.3_eV_of_the_conduction_band_bottom_percent": {"S 3p": 40, "Ge 4s": 27, "Ag 4d": 2, "Ge 4p": 1, "the rest": 30}, "shares_of_the_highest_filled_state_percent": {"S 3p": 62, "Ag 4d": 29, "Ge 4p": 1, "the rest": 9}, "shares_of_the_lowest_empty_state_percent": {"S 3p": 25, "Ge 4s": 14, "Ag 4d": 5, "the rest": 57}}, "structure": {"cell": {"a": 7.435, "b": 21.874, "c": 6.32, "beta": 115.92}, "sites": [["Rb", "4e", 0, 0.0605, 0.25], ["Rb", "4e", 0, 0.8093, 0.25], ["Ag", "4e", 0, 0.314, 0.25], ["Ag", "4e", 0, 0.4633, 0.25], ["Ge", "4e", 0, 0.6235, 0.25], ["S", "8f", 0.2027, 0.3179, 0.6608], ["S", "8f", 0.2057, 0.4346, 0.0488]], "relaxed_in": "r²SCAN+rVV10", "starting_structure": "a measured one from the Crystallography Open Database"}, "ground_state": {"method": "r²SCAN+rVV10", "program": "our DFT code", "energy_above_hull_meV_per_atom": 0, "magnetic_order": "none"}, "notes_on_the_results": {"notes": ["Part of Ge 4p lies far down, among the s bands, which pull its lower mark down to −12.5 eV, and can pull its centre too, which comes out at −6.44 eV, so neither is given as a value.", "The highest energy at which Rb 4p holds most of the states is −10.35 eV, and the next band begins 2.65 eV above that."]}, "run_times": {"this_property": ["Our DFT code, r²SCAN+rVV10 single point with density of states (18 atoms, 5×5×5 k-mesh, 10×10×10 k-mesh for the density of states): 81 s on 16 vCPUs (AMD EPYC)."]}}